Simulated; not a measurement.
{"formula": "Ti6Ni16Ge7", "space_group": "Fm-3m", "property": "relaxed structure and formation energy", "method": {"name": "r²SCAN", "program": "dft", "known_error": "On alloys and other crystals with few anions or none in our tests, it missed measured formation enthalpies by 0.05 eV per atom and volumes by 1.5% on average. Its competing phases and elements may have used any of our builds. Put on one zero, their energies agreed within 0.13 meV per atom in nine of ten, but about one magnetic run in fifty ended in another state."}, "notes": ["A learned potential took the relaxation's first steps, and DFT finished it. No distortion of lower symmetry was looked for, except any that an order of spins or orbitals brings, so the crystal may be unstable against one.", "The hull is built from a list of measured and predicted phases of these elements, in the same method. Most of those were relaxed by a learned potential and then loosely by DFT, which in a few left the potential's cell as it was.", "In our tests the cohesive energies of 22 transition metals missed by 0.4 eV per atom on average, and a compound carries its elements' errors in proportion.", "The states at the Fermi level are averaged over about 0.1 eV.", "A label such as Ni1 counts that element's sites, in the structure's order.", "The formation energy is relative to ω-Ti (lower in r²SCAN than its usual form), ferromagnetic fcc Ni and diamond Ge.", "Our list of phases has no other structure of this formula, so none was compared."], "structure": {"cell": {"a": 11.29}, "sites": [["Ti", "24e", 0.2987, 0, 0], ["Ni", "32f", 0.1182, 0.1182, 0.1182], ["Ni", "32f", 0.3344, 0.3344, 0.3344], ["Ge", "4a", 0, 0, 0], ["Ge", "24d", 0, 0.25, 0.25]], "relaxed_in": "r²SCAN", "before_relaxation": {"source": "a calculated one from the Materials Project", "space_group": "Fm-3m", "cell": {"a": 11.412}, "sites": [["Ti", "24e", 0.3027, 0, 0], ["Ni", "32f", 0.1178, 0.1178, 0.1178], ["Ni", "32f", 0.3349, 0.3349, 0.3349], ["Ge", "4a", 0, 0, 0], ["Ge", "24d", 0, 0.25, 0.25]]}}, "values": {"formation_energy_eV_per_atom": -0.497, "energy_above_hull_meV_per_atom": 30, "cohesive_energy_eV_per_atom": 4.97, "band_gap_eV": 0.0, "states_at_fermi_level_per_eV_per_atom": 0.59, "unenhanced_sommerfeld_coefficient_mJ_per_K2_per_mol_of_atoms": 1.39, "density_g_per_cm3": 8.01, "volume_Å3_per_atom": 12.41, "magnetic_order": "none", "dimensions_of_bonding": 3, "is_polar": false, "nearest_neighbours_Å": {"Ni–Ge": 2.3, "Ti–Ni": 2.67}, "neighbours": {"Ti": "8 Ni (4 at 2.67 and 4 at 2.78 Å), 4 Ge at 2.88 Å and 4 Ti at 3.21 Å", "Ni1": "4 Ge (1 at 2.31 and 3 at 2.49 Å), 6 Ni (3 at 2.56 and 3 at 2.67 Å) and 3 Ti at 2.78 Å", "Ni2": "3 Ge at 2.30 Å, 6 Ni (3 at 2.56 and 3 at 2.69 Å) and 3 Ti at 2.67 Å [icosahedron]", "Ge1": "8 Ni at 2.31 Å [cube]", "Ge2": "8 Ni (4 at 2.30 and 4 at 2.49 Å) and 4 Ti at 2.88 Å [icosahedron]"}, "shortest_distances_of_other_pairs_Å": {"Ge–Ge": 3.99}, "lowest_mixture_of_other_formulas": [{"formula": "TiNiGe", "space_group": "F-43m", "share_of_atoms": 0.476, "formation_energy_eV_per_atom": -0.749, "structure_is_by_analogy": true}, {"formula": "Ni3Ge", "space_group": "Pm-3m", "share_of_atoms": 0.331, "formation_energy_eV_per_atom": -0.244, "structure_is_from": "the Materials Project"}, {"formula": "TiNi3", "space_group": "P6_3/mmc", "share_of_atoms": 0.193, "formation_energy_eV_per_atom": -0.465, "structure_is_from": "the Materials Project"}], "energy_above_that_mixture_meV_per_atom": 30}, "notes_on_the_results": {"notes": ["The relaxed crystal is itself among the listed phases, one from the Materials Project, and the Materials Project or the COD lists a sample in its space group.", "No lower state came from starting with parallel or opposed spins."]}, "run_times": {"relaxation_and_ground_state": ["r²SCAN single point, 12 runs: from 14 s (29 atoms, 128 k-points, light settings) to 3.5 min (58 atoms, 64 k-points, spin-polarised, light settings) on 4 vCPUs, summing to 16 min.", "r²SCAN relaxation (29 atoms, 5×5×5 k-mesh, 5 steps): 35 s on 4 vCPUs (Intel Xeon 6975P-C).", "r²SCAN single point with band energies (29 atoms, 5×5×5 k-mesh, bands at 47 k-points): 32 s on 4 vCPUs (AMD EPYC 9R45).", "Together these used 69 vCPU-minutes."]}}